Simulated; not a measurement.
{"formula": "La4Sn2N", "space_group": "I4/mmm", "property": "Bader charges", "method": {"name": "r²SCAN, with Bader's analysis of the density", "program": "our DFT code", "known_error": "In our tests on over 100 crystals, our DFT code's and VASP's mean charges of an element differed by 0.01 e in the median, and by about 0.3 e at most, in perchlorates, where our DFT code's match a calculation with all the electrons."}, "notes": ["Sites are numbered by element in the order of the structure's list, and are given only where an element's atoms differ by 0.05 e or more.", "A Bader charge is not an oxidation state: in a salt it's usually smaller, and in an alloy it also counts how the atoms share the space.", "Our own script averages the atoms' charges, and gives any maximum of the density on a bond between two like atoms of a non-metal or metalloid to those atoms.", "Electrons between the atoms, as in an electride, count as an atom's unless the density has a maximum there.", "The values leave out spin–orbit coupling."], "structure": {"cell": {"a": 4.999, "c": 17.006}, "sites": [["La", "4c", 0, 0.5, 0], ["La", "4e", 0, 0, 0.1659], ["Sn", "4e", 0, 0, 0.3601], ["N", "2a", 0, 0, 0]], "relaxed_in": "r²SCAN", "starting_structure": "a calculated one from the Alexandria database"}, "values": {"mean_charges_e": {"La": 1.44, "Sn": -1.97, "N": -1.83}, "charges_of_unlike_sites_e": {"La1": 1.4, "La2": 1.48}, "mean_basin_volumes_Å3": {"La": 25.1, "Sn": 48.2, "N": 15.6}}, "ground_state": {"method": "r²SCAN", "program": "our DFT code", "energy_above_hull_meV_per_atom": 30, "magnetic_order": "none"}, "run_times": {"this_property": ["Our DFT code, r²SCAN single point with Bader charges (7 atoms, 392 k-points): 9 s on 4 vCPUs (AMD EPYC)."]}}